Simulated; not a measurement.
{"formula": "CsRb2CuO2", "space_group": "I4/mmm", "property": "electric field gradients and quadrupole couplings", "method": {"name": "r²SCAN+rVV10", "program": "dft", "known_error": "In our tests on 74 crystals, 83 quadrupole couplings of various elements lay typically 10% from the measured ones, and within 25% four times in five, though small ones can be far off."}, "notes": ["The gradients are for atoms at rest. Vzz is the tensor's principal value of largest size. A coupling is the size of eQVzz/h, for the isotope's tabulated quadrupole moment Q (Stone, IAEA, INDC(NDS)-0833, 2021).", "The remaining notes are on the crystal's structure and ground state.", "r²SCAN binds monovalent Cu in oxides too weakly against divalent Cu and the metal, by about 0.1 eV for each Cu atom in our test against measurement. So it makes Cu₂O unstable against CuO and Cu, though the real one is stable.", "r²SCAN+rVV10 puts Cu's and Ag's filled d levels too high, so such a compound's gap is typically 0.8 to 1.5 eV too narrow, and can close."], "structure": {"cell": {"a": 5.003, "c": 11.862}, "sites": [["Cs", "2a", 0, 0, 0], ["Rb", "4d", 0, 0.5, 0.25], ["Cu", "2b", 0, 0, 0.5], ["O", "4e", 0, 0, 0.3501]], "relaxed_in": "r²SCAN+rVV10", "starting_structure": "a calculated one, made by putting other elements into a structure from the Materials Project or the Crystallography Open Database and relaxing it with the learned potential PET-OMat"}, "values": {"sites": {"Cs": {"Vzz_1e21_V_per_m2": 11.7, "asymmetry": 0.0, "isotope": "133Cs", "quadrupole_coupling_size_MHz": 0.973, "highest_NQR_line_MHz": 0.209}, "Rb": {"Vzz_1e21_V_per_m2": 5.17, "asymmetry": 0.0, "isotope": "87Rb", "quadrupole_coupling_size_MHz": 16.7, "highest_NQR_line_MHz": 8.35}, "Cu": {"Vzz_1e21_V_per_m2": -10.8, "asymmetry": 0.0, "Vzz_axis": "along c (towards a neighbouring O)", "isotope": "63Cu", "quadrupole_coupling_size_MHz": 57.3, "highest_NQR_line_MHz": 28.6}, "O": {"Vzz_1e21_V_per_m2": 5.21, "asymmetry": 0.0, "isotope": "17O", "quadrupole_coupling_size_MHz": 3.22, "highest_NQR_line_MHz": 0.967}}}, "ground_state": {"method": "r²SCAN+rVV10", "program": "dft", "energy_above_hull_meV_per_atom": 35, "magnetic_order": "none"}, "notes_on_the_results": {"notes": ["By Löwdin's projections, Cu's d orbitals hold 9.53 electrons, and dxy + dx²−y² − (dxz + dyz)/2 − dz² is +0.38, with z along the axis of Vzz. These counts move charge from anions to cations, so they compare only between sites with like neighbours, and to about 0.03 electron. A positive imbalance makes Vzz more positive, but uneven p orbitals, which aren't counted, often outweigh it.", "The remaining notes are on the crystal's structure and ground state.", "The crystal's relaxation began in space group I4mm with 6 atoms in the primitive cell, and ended within 0.03 Å of the higher symmetry of space group I4/mmm."]}, "run_times": {"this_property": ["r²SCAN+rVV10 single point with electric field gradients (6 atoms, 256 k-points): 17 s on 4 vCPUs (Intel Xeon).", "r²SCAN+rVV10 single point (6 atoms, 256 k-points): 23 s on 4 vCPUs (Intel Xeon).", "Together these used 2.7 vCPU-minutes."]}}